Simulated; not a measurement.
{"formula": "Sr2PdCu3Ge4", "space_group": "P-4m2", "property": "optical response and colour of a metal", "method": {"name": "r²SCAN", "program": "dft", "known_error": "In our tests on 21 metals, its reflectance near 633 nm missed the measured one by 4 percentage points in the median, but by 19 to 28 in copper, TiN and AuAl₂, and in an earlier test by 38 in VN."}, "notes": ["The spectrum is that of independent particles, without local fields or spin–orbit coupling. The free electrons' damping isn't calculated, but taken as 0.1 eV. The transitions between bands are smeared by 0.1 eV, and their lifetimes, which would smooth peaks and dips, are left out.", "A reflectance is a flat surface's at normal incidence, and the colour is that of its mirror reflection in daylight. They and ε are means over polarisations. The film is free-standing and has that mean ε, and the sunlight is AM1.5G. The sphere is far smaller than the wavelength, and a value for a range is a mean over photon energy. The dip is the lowest clear local minimum from 390 to 750 nm, and its place is only rough.", "r²SCAN puts the filled d bands of Cu too high, so any transitions from them begin too low, in a true metal by some tenths of an eV.", "The lowest plasmon is taken as the first energy at which ε₁ rises through zero with an ε₂ under 2, or under 5 if that zero is sharp. The strongest peak of energy loss can lie far higher."], "values": {"unscreened_plasma_energy_of_free_electrons_eV": 5.33, "least_unscreened_plasma_energy_over_polarisations_eV": 3.32, "polarisation_of_plasmon_and_onset": "across c", "lowest_plasmon_eV": 2.79, "interband_onset_eV": null, "width_of_clear_window_above_plasmon_eV": 0.0, "reflectance_percent": {"450 nm": 32, "550 nm": 65, "633 nm": 70, "650 nm": 71}, "permittivity_at_633_nm": {"ε1": -11, "ε2": 9.7}, "dip_in_reflectance": {"wavelength_nm": 430, "reflectance_percent": 25}, "interband_ε2": {"0.5 eV": 61, "0.75 eV": 43, "1 eV": 29, "1.25 eV": 27, "1.5 eV": 18, "2 eV": 9.0, "3 eV": 6.6, "5 eV": 7.2}, "plasmonic_quality_−ε1/ε2_at_633_nm": 1.1, "colour_CIELAB": {"L*": 84, "a*": -6, "b*": 29, "C*": 29}, "sunlight_absorbed_by_an_opaque_piece_percent": 33, "daylight_through_a_10_nm_film_percent": 45, "width_of_hyperbolic_range_eV": 0.0, "absorption_of_a_small_sphere_in_water_um2_per_um3": {"400 to 700 nm": 31, "700 to 1350 nm": 4.3}, "mean_interband_ε2_from_800_to_2500_nm": 33}, "structure": {"cell": {"a": 4.302, "c": 10.141}, "sites": [["Sr", "2g", 0, 0.5, 0.2507], ["Pd", "1a", 0, 0, 0], ["Cu", "1b", 0.5, 0.5, 0], ["Cu", "2g", 0, 0.5, 0.6268], ["Ge", "1c", 0.5, 0.5, 0.5], ["Ge", "1d", 0, 0, 0.5], ["Ge", "2g", 0, 0.5, 0.8731]], "relaxed_in": "r²SCAN", "starting_structure": "a calculated one from the Alexandria database"}, "ground_state": {"method": "r²SCAN", "program": "dft", "energy_above_hull_meV_per_atom": 45, "magnetic_order": "none"}, "notes_on_the_results": {"notes": ["The free electrons' plasma energy is 5.33 eV (6.1 across c and 3.3 along c). The plasmon is given for light polarised across c, where the crystal conducts best. With the transitions between bands, the lowest plasmon lies at 2.79 eV, where that polarisation's ε₁ rises through zero and ε₂, with the free electrons' part, is 4.5. With such a loss a zero counts only if its width is under a fifth of its energy, and this one's width is 0.46 eV. By axis, the lowest plasmons are: 2.79 eV across c and none under 8 eV (a zero at 0.38 eV is too damped) along c.", "Up to 8 eV, the mean ε₂ of the transitions between bands has a local peak of 9.8 at 3.7 eV. For light polarised across c, the ε₂ of the transitions between bands is already over 1 at 0.3 eV, the lowest energy that is looked at, so no onset is given. It is over 1 at the plasmon, so no clear window, in which it would stay under 1, opens there.", "At 633 nm, depending on the polarisation, it reflects 72% across c and 66% along c, a contrast of 6 points.", "Between 0.5 and 5 eV, a small sphere of it in water absorbs with its most prominent peak at 2.62 eV, where its cross-section for each volume is 59 μm² per μm³ and ε is −2.9 + 4.5i for the polarisation that absorbs most. The sphere's plasmon needs ε₁ near −3.5 and a small ε₂.", "From 3.71 eV to 5.13 eV, ε₁ is negative for one polarisation and positive for another. But to count as hyperbolic it has to be larger in size than ε₂ in both, and no such range is 0.05 eV wide. Within that stretch it comes nearest at 4.36 eV, where ε is −1.4 + 7.4i across c and 1.9 + 7.6i along c."]}, "run_times": {"this_property": ["r²SCAN single point with independent-particle optics (10 atoms, 294 k-points, 147-point k-mesh for the optics, 148 bands, k·p interpolation between the k-points): 97 s on 4 vCPUs (AMD EPYC)."]}}